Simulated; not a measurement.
{"formula": "Bi5In2O12", "space_group": "C2/m", "property": "orbital make-up of the electronic states", "method": {"name": "r²SCAN, with Löwdin's projections of the states", "program": "our DFT code", "known_error": "In our tests on 61 crystals, our DFT code and VASP agreed within 0.05 eV on a centre and 1 point on a share nine times in ten, but another choice of orbitals often changes a share by 10 to 60% of itself, and typically moves a centre by 0.1 eV, or by 0.3 for an early metal's d and 0.7 for a metal's p."}, "notes": ["Our DFT code projects the states on free atoms' orbitals, made orthogonal by Löwdin's method, and our own script averages over energy, so counts and shares are approximate.", "A shell's centre is the mean energy of the middle 80% of its filled states, over all its element's atoms, and its marks are the means around their 10% and 90% points. Its count includes its share of the bonds, so a formally empty shell has one too.", "What a shell has below the lowest energy that is counted, as in the 2s bands of N, O and F, is left out, so its count can be short.", "Energies are from the Fermi level, and states are counted down to −12 eV, or −17 for Bi 6s and In 5s. A shell may have gaps between its marks, so its centre is a mean and needn't be a level. Weight in a distant band can pull a mark far out, and the centre too.", "Densities of states are of both spins, and are converged to about 5%, except beside narrow peaks and in dips. Those at the Fermi level are averaged over about 0.1 eV, so beside a steep edge they take in its tail.", "The rest of the states lies in shells that aren't named, such as most elements' outer s, or in no orbital, as between the atoms.", "These states are calculated without spin–orbit coupling, which would split Bi 6p and In 5p.", "The remaining notes are on the crystal's structure and ground state.", "Without a U, r²SCAN can turn an insulating oxide or halide with moments into a metal.", "r²SCAN can give a metal moments that are too large, or that the real one lacks, and can choose the wrong order."], "caution": "The crystal's structure or ground state is in some doubt; see the notes after the results.", "values": {"filled_shells": {"Bi 6s": {"electrons_per_atom": 1.6, "centre_eV": -8.68, "lower_mark_eV": -10.3, "upper_mark_eV": -1.3}, "Bi 6p": {"electrons_per_atom": 1.3, "centre_eV": -3.95, "lower_mark_eV": -5.3, "upper_mark_eV": -2.0}, "In 5s": {"electrons_per_atom": 0.5, "centre_eV": -5.27, "lower_mark_eV": -6.0, "upper_mark_eV": -3.9}, "In 5p": {"electrons_per_atom": 0.7, "centre_eV": -3.63, "lower_mark_eV": -5.8, "upper_mark_eV": -2.0}, "O 2p": {"electrons_per_atom": 4.9, "centre_eV": -2.63, "lower_mark_eV": -5.5, "upper_mark_eV": -1.0}}, "states_at_the_fermi_level_per_eV_per_atom": 0.22, "mean_states_per_eV_per_atom_in_ranges_from_the_fermi_level": {"−1.5 to 0 eV": 0.61, "−0.3 to 0 eV": 0.26, "0 to 0.3 eV": 0.15, "0 to 1.5 eV": 0.044}, "shares_at_the_fermi_level_percent": {"O 2p": 75, "Bi 6s": 19, "Bi 6p": 3, "the rest": 3}, "states_at_the_fermi_level_per_eV_per_atom_of_its_element": {"Bi 6s": 0.16, "Bi 6p": 0.028, "In 5s": 0.0, "In 5p": 0.005, "O 2p": 0.26}}, "structure": {"cell": {"a": 12.326, "b": 6.49, "c": 7.149, "beta": 105.92}, "sites": [["Bi", "2a", 0, 0, 0], ["Bi", "4i", 0.3063, 0, 0.6473], ["Bi", "4i", 0.309, 0, 0.1374], ["In", "4h", 0, 0.2412, 0.5], ["O", "4i", 0.0208, 0, 0.3101], ["O", "4i", 0.4944, 0, 0.6993], ["O", "8j", 0.1376, 0.2136, 0.0408], ["O", "8j", 0.1776, 0.2946, 0.6026]], "relaxed_in": "r²SCAN", "starting_structure": "a calculated one from the Alexandria database"}, "ground_state": {"method": "r²SCAN", "program": "our DFT code", "energy_above_hull_meV_per_atom": 85, "magnetic_order": "ferromagnetic", "kind_of_order_is_decided_in_this_method": false}, "notes_on_the_results": {"notes": ["Within 1.5 eV of the Fermi level the density of states, per eV and atom and averaged over about 0.1 eV, is highest (1.28) at −1.25 eV. It stays above half of that from −2.53 to −0.98 eV, which reaches beyond those 1.5 eV. Unaveraged, it is under 0.002, as in a gap or a very light band, from about +0.43 to +1.23 eV.", "The remaining notes are on the crystal's structure and ground state.", "The magnetic order is undecided, since the lowest states are too close to rank with confidence.", "By the formula's charges, its Bi has a partly filled s shell, so in the real crystal those ions may split into two valences, and have no moments. In our tests the lowest forms of BaBiO₃, SrBiO₃ and BiO₂ had two Bi sites and no moments."]}, "run_times": {"this_property": ["Our DFT code, r²SCAN single point with density of states (19 atoms, 180 k-points, 1,440-point k-mesh for the density of states, spin-polarised): 2.8 min on 16 vCPUs (AMD EPYC)."]}}